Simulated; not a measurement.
{"formula": "Sr2Ca2SbAsO", "space_group": "I4mm", "property": "surface energy and band edges", "of": {"face": "(1 0 0)", "termination": "Sr2Ca2SbAsO, with Sr2Ca2SbAsO at 2.34 Å beneath it as cut"}, "method": {"name": "r²SCAN+rVV10 on a slab, with HSE06 for the band edges that are marked so", "program": "dft", "known_error": "In our tests on ten faces, ionisation energies were on average 0.4 eV off in HSE06 and 0.8 in r²SCAN, and up to 1.1 and 1.7 too low (MgO), and seven faces' affinities 0.3 and 0.4 eV off on average, and up to 0.9 and 1.2; the surface energy is untested."}, "notes": ["The band edges given are the crystal's own.", "The surface stress is rough: in our test on one face of a metal, it went from 0.8 to 1.9 N/m with the mesh and the thickness.", "The slab is bare and stoichiometric. A learned potential (PET-OMat) chose its cut and starting positions, from which r²SCAN+rVV10 relaxed it, with its middle held. A reconstruction may have been missed.", "The remaining notes are on the crystal's structure and ground state.", "The gap in r²SCAN+rVV10 is typically 20 to 30% too narrow, by our tests.", "With spin–orbit coupling a gap in r²SCAN+rVV10 is usually too narrow, so it needn't be nearer the real one than the gap without."], "caution": "Some of these results are doubtful; see the notes after them.", "values": {"surface_energy_J_per_m2": 1.12, "ionisation_energy_eV": 3.7, "electron_affinity_eV": 2.42, "ionisation_energy_hse06_eV": 3.77, "electron_affinity_hse06_eV": 2.2, "work_function_eV": 2.96, "gap_at_face_eV": 0.0, "tensile_surface_stress_averaged_over_directions_N_per_m": 0.3, "outer_atoms_move_out_from_slab_middle_A": {"Sr": {"least": -0.39, "greatest": -0.06}, "Ca": {"least": -0.03, "greatest": 0.14}, "O": -0.04, "Sb": 0.07, "As": -0.3}}, "structure": {"cell": {"a": 4.679, "c": 16.557}, "sites": [["Sr", "2a", 0, 0, 0], ["Sr", "2a", 0, 0, 0.3387], ["Ca", "4b", 0, 0.5, 0.1601], ["Sb", "2a", 0, 0, 0.7981], ["As", "2a", 0, 0, 0.5336], ["O", "2a", 0, 0, 0.1564]], "relaxed_in": "r²SCAN+rVV10", "starting_structure": "a calculated one from the Open Quantum Materials Database", "slab": {"atoms": 56, "thickness_A": 18.7, "surface_cell": {"a": 4.68, "b": 16.56, "gamma": 90.0}}}, "ground_state": {"method": "r²SCAN+rVV10", "program": "dft", "energy_above_hull_meV_per_atom": 8, "magnetic_order": "none"}, "notes_on_the_results": {"notes": ["The face has states of its own at the Fermi level. Moments or a larger reconstruction could open a gap and lower the energy.", "HSE06 was run on a mesh that is coarse for a slab with no gap, so its band edges are less sure.", "The cut breaks 5.2 Sr–As (3.36 Å), 5.2 Sr–Sb (3.38 Å), 2.6 Ca–As (3.14 Å), 2.6 Ca–O (2.34 Å) and 2.6 Ca–Sb (3.27 Å) bonds per nm², for the two new faces together.", "The values leave out spin–orbit coupling, which takes the crystal's gap from 1.29 to 1.14 eV, and can move both band edges."]}, "run_times": {"this_property": ["The learned potential PET-OMat, first guess at the structure, which DFT may not use (7 atoms): 7 s on 4 vCPUs (Intel Xeon).", "The learned potential PET-OMat, screening and relaxations of candidate slabs, 4 runs (at most 128 atoms): from 25 s (1 face) to 2.5 min (13 faces) on 16 vCPUs, summing to 4.4 min.", "r²SCAN+rVV10 single point, 4 runs: from 13 s (7 atoms, 75 k-points) to 42 s (21 atoms, 25 k-points, cell with vacuum) on 4 vCPUs (Intel Xeon), summing to 1.8 min.", "r²SCAN+rVV10 single point, 10 runs: from 5 s (7 atoms, 198 k-points) to 5.0 min (56 atoms, 48 k-points, cell with vacuum) on 16 vCPUs, summing to 12 min.", "r²SCAN+rVV10 relaxation in a fixed cell, 7 runs (cell with vacuum): from 19 s (42 atoms, 6 k-points, 5 steps) to 5.4 min (105 atoms, 6 k-points, 7 steps) on 16 vCPUs, summing to 14 min.", "r²SCAN+rVV10 single point with band energies, 2 runs (cell with vacuum): 1.7 min (42 atoms, 12 k-points, bands at 20 k-points) and 10 min (105 atoms, 6 k-points, bands at 12 k-points) on 16 vCPUs (Intel Xeon).", "r²SCAN+rVV10 single point with band energies, 2 runs (7 atoms, bands at 1 k-point): 9 s (75 k-points) and 11 s (147 k-points) on 4 vCPUs (Intel Xeon).", "HSE06 single point with band energies (7 atoms, 147 k-points, bands at 1 k-point): 28 s on 16 vCPUs (AMD EPYC).", "HSE06 single point, 3 runs (cell with vacuum): from 51 s (28 atoms, 4 k-points) to 3.9 min (70 atoms, 2 k-points) on 16 vCPUs (Intel Xeon), summing to 8.2 min.", "Together these used 14 vCPU-hours.", "These runs were for 4 cuts of its faces together."]}}